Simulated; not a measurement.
{"formula": "CdSiSb2", "space_group": "I-42d", "property": "point defect", "of": {"defect": "C on Sb's site"}, "method": {"name": "HSE06 supercell at one k-point, with the atoms held where r²SCAN+rVV10 left them after a search in PBEsol, and corrected for its size", "program": "VASP 6.6.1, with our DFT code for the band gap and the permittivities, and pydefect 0.10.1 for the correction"}, "notes": ["Charges from +1 to −1 were calculated, in a supercell of 48 atoms whose images lie 11.6 Å apart. There, at one mean-value k-point, away from Γ, VASP relaxed eight defect structures with PBEsol, and then, with r²SCAN+rVV10, the best at each charge that the defect held. A relaxation stops, often at its first step in the second functional, once it is predicted to gain under 4 meV more in the first or 8 meV in the second, and that gain is counted. One that runs out of steps may have up to 50 meV left. The size correction (after Kumagai and Oba) uses a static permittivity of 16.0.", "Only the nearest neighbours are listed, so longer bonds may be left out.", "A shallow level's depth isn't the hybrid's own, since the model takes its mass and permittivity from the study in r²SCAN.", "The remaining notes are on the crystal's structure and ground state.", "Without spin–orbit coupling, a narrow gap in r²SCAN+rVV10 of a compound of Sb, Te, Hg or Tl can be too wide as well as too narrow.", "With spin–orbit coupling a gap in r²SCAN+rVV10 is usually too narrow, so it needn't be nearer the real one than the gap without."], "caution": "Some of these results are doubtful; see the notes after them.", "values": {"host_band_gap_eV": 0.94, "stable_charges": [0, -1], "transition_levels": [{"charges": "0/-1", "above_valence_band_eV": 0.01, "below_conduction_band_eV": 0.93, "kind": "shallow acceptor"}]}, "structure": {"cell": {"a": 6.318, "c": 11.984}, "sites": [["Cd", "4a", 0, 0, 0], ["Si", "4b", 0, 0, 0.5], ["Sb", "8d", 0.2788, 0.25, 0.125]], "relaxed_in": "r²SCAN+rVV10", "starting_structure": "a calculated one from the Alexandria database"}, "ground_state": {"method": "r²SCAN+rVV10", "program": "our DFT code", "energy_above_hull_meV_per_atom": 79, "magnetic_order": "none"}, "notes_on_the_results": {"notes": ["VASP then ran HSE06 on two of the defect's structures and on the perfect cell, with the atoms held. Those are the states that were stable in r²SCAN or might become so, and the hybrid hasn't tested any other charge. The valence-band top is the perfect cell's highest level, moved by r²SCAN's step from its k-point to the true top, and the gap of 0.9 eV is HSE06's by our DFT code. These values leave out spin–orbit coupling, which narrows the ground state's gap by 0.14 eV.", "As the Fermi level rises through the gap, the defect's charge goes from 0 to −1. (0/−1) is shallow: no deeper state of its hole was found, and a hydrogen-like model with a calculated band mass of 0.24 free-electron masses binds it by roughly 0.013 eV. No positive state was found to be stable in the gap.", "Counting from the valence-band top, the study from r²SCAN+rVV10's energies, in the same gap, has (0/−1) shallow, about 0.013 eV from the valence-band top by a hydrogen-like model.", "At a charge of −1, it has 2 Si at 1.87 Å and 2 Cd at 2.33 Å, where Sb had 2 Si at 2.59 Å and 2 Cd at 2.80 Å, and lies 0.3 Å off the site.", "In HSE06 some of the charge is in a band at a charge of 0, so that state is left out.", "These further numbers aren't settled. A state at a charge of 0 isn't counted, since some of the charge is in a band. If it is counted, then by HSE06's own states, at 0 and −1, (0/−1) lies 0.10 eV inside the valence band. The energy of so spread a hole depends on the cell. At its one k-point, the perfect crystal's highest filled level lies 0.38 eV below the valence-band top, and the hole gains up to 0.09 eV by exchange with itself."], "on_the_method": {"known_error": "Only two deep acceptors' levels were checked, which were 0.06 and 0.13 eV deeper than measured."}}, "run_times": {"this_property": ["Our DFT code, r²SCAN single point, 2 runs (8 atoms): 6 s (36 k-points) and 9 s (200 k-points) on 4 vCPUs (AMD EPYC).", "Our DFT code, r²SCAN single point with band energies, 2 runs (8 atoms, 5×5×5 k-mesh): 9 s (bands at 3 k-points) and 19 s (bands at 61 k-points) on 4 vCPUs (AMD EPYC).", "Our DFT code, HSE06 single point with band energies (8 atoms, 75 k-points, bands at 2 k-points): 62 s on 16 vCPUs (AMD EPYC).", "Our DFT code, r²SCAN single point with band energies (8 atoms, 75 k-points, bands at 4 k-points): 15 s on 4 vCPUs (Intel Xeon).", "Our DFT code, r²SCAN DFPT Γ-point phonons, permittivity and Born charges with their ground state (8 atoms, 200 k-points, further k-points of its own for the field's response): 1.9 min on 16 vCPUs (Intel Xeon).", "pydefect, finite-size charge corrections, 8 runs: 2 to 4 s each on 4 vCPUs, summing to 22 s.", "Its runs, timed or not, include those on the perfect crystal, and the semilocal search for the defect's structures."]}}